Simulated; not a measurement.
{"formula": "CuNiSe2", "space_group": "P-1", "property": "plasma frequency and Fermi velocity", "method": {"name": "r²SCAN", "program": "The DFT code and BoltzTraP2 26.3.1", "known_error": "In our tests on 28 metals, its plasma frequencies missed the measured ones by 13% in the median and were mostly too high, most of all in the magnets Fe and FeSn, at 1.7 and 2.6 times the measured."}, "notes": ["BoltzTraP2 interpolated the bands from 6121 irreducible k-points. The sums over the Fermi surface are at 300 K, without spin–orbit coupling. The plasma frequency is Drude's, unscreened. All electrons are taken to have one mean free path λ, which isn't calculated. Correlations that make electrons heavier are left out."], "structure": {"cell": {"a": 4.062, "b": 5.722, "c": 5.96, "alpha": 88.43, "beta": 87.76, "gamma": 73.98}, "sites": [["Cu", "2i", 0.1701, 0.452, 0.2971], ["Ni", "2i", 0.1746, 0.9483, 0.211], ["Se", "2i", 0.2571, 0.7599, 0.5707], ["Se", "2i", 0.2566, 0.2335, 0.9298]], "relaxed_in": "r²SCAN", "starting_structure": "a calculated one from the Alexandria database"}, "values": {"plasma_frequency_eV": 3.35, "rms_fermi_velocity_1e5_m_per_s": 3.68, "resistivity_times_mean_free_path_1e-16_ohm_m2": 17.0, "lowest_plasma_frequency_eV": 2.84, "highest_plasma_frequency_eV": 3.72, "resistivity_times_mean_free_path_along_best_axis_1e-16_ohm_m2": 13.7, "resistivity_times_mean_free_path_along_worst_axis_1e-16_ohm_m2": 23.4}, "ground_state": {"method": "r²SCAN", "program": "dft", "energy_above_hull_meV_per_atom": 81, "magnetic_order": "none"}, "notes_on_the_results": {"notes": ["The plasma frequency is 3.72 eV at 21° from [1−10], 3.44 at 11° from [101] and 2.84 at 16° from [11−1], with a root mean square of 3.35. On their own k-mesh, these sums have 0.53 states per eV and atom at the Fermi level.", "The resistivity times λ is 13.7 × 10⁻¹⁶ Ω m² at 25° from the normal to the bc plane, 16.5 at 18° from [011] and 23.4 at 9° from [11−1], with a harmonic mean of 17.0.", "The remaining notes are on the crystal's structure and ground state.", "Another structure of this formula, one from Alexandria in space group P-1 too but with its atoms arranged differently, lies 47 meV per atom below the crystal."]}, "run_times": {"this_property": ["r²SCAN single point with band energies, 12 runs (8 atoms, 350 k-points): from 10 s (bands at 282 k-points) to 51 s (bands at 1,224 k-points) on 16 vCPUs, summing to 5.7 min.", "BoltzTraP2, band interpolation and Boltzmann transport, 3 runs (8 atoms): from 3 s (5 bands, 282 irreducible k-points) to 20 s (6 bands, 2,114 irreducible k-points) on 4 vCPUs (AMD EPYC), summing to 28 s.", "BoltzTraP2, band interpolation and Boltzmann transport (8 atoms, 6 bands, 6,121 irreducible k-points): 75 s on 32 vCPUs (AMD EPYC).", "Together these used 2.2 vCPU-hours."]}}